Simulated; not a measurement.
{"formula": "CsRbSiOSeS", "space_group": "C2/m", "property": "band gap", "method": {"name": "HSE06, without phonons or spin–orbit coupling, but for the values that name the coupling", "program": "dft", "known_error": "In our tests on crystals other than halides to which it gave 4 to 6 eV, HSE06 missed 14 measured band gaps by 0.4 eV on average, nearly always too narrow, and 28 edges of absorption by as much, either way."}, "notes": ["Coordinates of k are in the reciprocal axes of the conventional cell."], "structure": {"cell": {"a": 14.121, "b": 6.905, "c": 9.563, "beta": 129.8}, "sites": [["Cs", "4i", 0.0654, 0, 0.3009], ["Rb", "4i", 0.3207, 0, 0.2191], ["Si", "4i", 0.4019, 0, 0.8447], ["O", "4g", 0, 0.3278, 0], ["Se", "4i", 0.2215, 0, 0.7848], ["S", "4i", 0.39, 0, 0.6177]], "relaxed_in": "r²SCAN+rVV10", "starting_structure": "a calculated one from the Open Quantum Materials Database"}, "values": {"band_gap_eV": 4.11, "gap_type": "indirect", "valence_top_at": "zone-boundary point k = (1, 0, −0.5)", "conduction_bottom_at": "Γ", "least_direct_gap_eV": 4.19, "least_direct_gap_at": "Γ", "band_gap_with_spin_orbit_eV": 4.03}, "ground_state": {"method": "r²SCAN+rVV10", "program": "dft", "energy_above_hull_meV_per_atom": 61, "band_gap_eV": 3.51, "magnetic_order": "none"}, "notes_on_the_results": {"notes": ["The gap with spin–orbit coupling is HSE06's, less the 0.08 eV that the coupling takes from the gap in r²SCAN on this structure."]}, "run_times": {"this_property": ["HSE06 single point with band energies (12 atoms, 18 k-points, bands at 5 k-points): 20 s on 16 vCPUs (Intel Xeon).", "r²SCAN single point, 2 runs (12 atoms): 13 s (36 k-points) and 28 s (120 k-points) on 4 vCPUs (Intel Xeon).", "r²SCAN single point with band energies (12 atoms, 36 k-points, bands at 62 k-points): 9 s on 16 vCPUs (Intel Xeon).", "r²SCAN single point with band energies (12 atoms, 36 k-points, bands at 10 k-points): 13 s on 4 vCPUs (Intel Xeon).", "r²SCAN+SOC single point with band energies (12 atoms, 36 k-points, with a search for the band edges over many further k-points): 15 s on 16 vCPUs (Intel Xeon).", "Together these used 15 vCPU-minutes.", "Of these, the runs added for a study of the band edges with spin–orbit coupling (methods run: r²SCAN, r²SCAN+SOC) used 10 vCPU-minutes.", "A calculation may also rest on runs that weren't added for it."]}}